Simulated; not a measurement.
{"formula": "Li2TlMnCl8", "space_group": "P-1", "property": "Bader charges", "method": {"name": "r²SCAN+U (U = 1.7 eV on Mn), with Bader's analysis of the density", "program": "our DFT code", "known_error": "In our tests on over 100 crystals, our DFT code's and VASP's mean charges of an element differed by 0.01 e in the median, and by about 0.3 e at most, in perchlorates, where our DFT code's match a calculation with all the electrons."}, "notes": ["Sites are numbered by element in the order of the structure's list, and are given only where an element's atoms differ by 0.05 e or more.", "A Bader charge is not an oxidation state: in a salt it's usually smaller, and in an alloy it also counts how the atoms share the space.", "Our own script averages the atoms' charges, and gives any maximum of the density on a bond between two like atoms of a non-metal or metalloid to those atoms.", "The values leave out spin–orbit coupling.", "The remaining notes are on the crystal's structure and ground state.", "In our tests on five chlorides and bromides, the gap in r²SCAN with a U was up to 1.5 eV too narrow.", "r²SCAN+U can choose the wrong magnetic order, or give one to a crystal that really has none."], "caution": "The crystal's structure or ground state is in some doubt; see the notes after the results.", "values": {"mean_charges_e": {"Li": 0.92, "Tl": 1.41, "Mn": 1.62, "Cl": -0.61}, "charges_of_unlike_sites_e": {"Cl1": -0.53, "Cl2": -0.64, "Cl3": -0.66, "Cl4": -0.61}, "mean_basin_volumes_Å3": {"Li": 3.9, "Tl": 18.0, "Mn": 9.8, "Cl": 30.8}}, "structure": {"cell": {"a": 6.069, "b": 6.214, "c": 7.591, "alpha": 87.79, "beta": 88.38, "gamma": 80.91}, "sites": [["Li", "2i", 0.4527, 0.451, 0.7465], ["Tl", "1a", 0, 0, 0], ["Mn", "1b", 0, 0, 0.5], ["Cl", "2i", 0.1975, 0.1558, 0.2771], ["Cl", "2i", 0.229, 0.1574, 0.7432], ["Cl", "2i", 0.2658, 0.6853, 0.4976], ["Cl", "2i", 0.2769, 0.6547, 0.0079]], "relaxed_in": "r²SCAN+U (U = 1.7 eV on Mn)", "starting_structure": "a calculated one from the Alexandria database"}, "ground_state": {"method": "r²SCAN+U", "program": "our DFT code", "energy_above_hull_meV_per_atom": 35, "magnetic_order": "ferromagnetic", "kind_of_order_is_decided_in_this_method": false}, "notes_on_the_results": {"notes": ["The remaining notes are on the crystal's structure and ground state.", "The magnetic order is undecided, since the lowest states are too close to rank with confidence."]}, "run_times": {"this_property": ["Our DFT code, r²SCAN+U single point with Bader charges (12 atoms, 144 k-points, spin-polarised): 42 s on 16 vCPUs (Intel Xeon)."]}}